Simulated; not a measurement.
{"formula": "MgCoGe", "space_group": "P4/nmm", "property": "shifts of the vibrations at Γ with pressure", "method": {"name": "harmonic modes at Γ, from force constants by displacements in r²SCAN, in cells with 2% less and more volume, with the shape and atoms relaxed, in the same magnetic order", "program": "The DFT code, with our own scripts for the modes and their slopes", "known_error": "In our only test on a metal, Sb, the slope was nearly twice the measured one, while in 14 insulators without moments, half of 62 measured slopes, all under 10 cm⁻¹ per GPa, were met within 0.4."}, "notes": ["A Grüneisen parameter is −d ln ν/d ln V, and a slope is that times the frequency over the bulk modulus, both at zero pressure and 0 K.", "In our tests, two codes' Grüneisen parameters differed by up to 0.15 for lines above 170 cm⁻¹, and mostly by up to 0.4 for those from 90 to 150, and none under 90 was compared. For a line near 90 cm⁻¹ that pressure softens fast, they were −5.9 and −4.4.", "In our tests on 20 non-magnetic metals in r²SCAN, 1.5 times the k-points along each axis changed the highest line's Grüneisen parameter by 3% or less in 18, and by 10 and 14% in the other two.", "The k-points can move a metal's low modes far: in our tests a denser mesh raised one by half in one metal, and made a large imaginary one real in another."], "caution": "Some of these results are doubtful; see the notes after them.", "structure": {"origin_choice": 2, "cell": {"a": 3.858, "c": 6.112}, "sites": [["Mg", "2c", 0.25, 0.25, 0.3182], ["Co", "2a", 0.75, 0.25, 0], ["Ge", "2c", 0.25, 0.25, 0.7757]], "relaxed_in": "r²SCAN", "starting_structure": "a calculated one from the Materials Project"}, "values": {"highest_mode_slope_cm-1_per_GPa": 6.3, "highest_mode_gruneisen_parameter": 1.89, "least_gruneisen_parameter_of_modes_from_50_cm-1": null, "modes": [{"frequency_cm-1": 147, "symmetry": "Eg", "allowed_in": "Raman", "gruneisen_parameter": 0.8, "slope_cm-1_per_GPa": 1.3, "kinetic_energy_and_motion": "Ge 74%, Mg 16%"}, {"frequency_cm-1": 190, "symmetry": "A1g", "allowed_in": "Raman", "gruneisen_parameter": null, "slope_cm-1_per_GPa": null, "kinetic_energy_and_motion": "Ge 81%, Mg 19%"}, {"frequency_cm-1": 216, "symmetry": "B1g", "allowed_in": "Raman", "gruneisen_parameter": 1.49, "slope_cm-1_per_GPa": 3.6, "kinetic_energy_and_motion": "Co 100%; stretches Co–Ge"}, {"frequency_cm-1": 217, "symmetry": "Eg", "allowed_in": "Raman", "gruneisen_parameter": 1.79, "slope_cm-1_per_GPa": 4.3, "kinetic_energy_and_motion": "Mg 63%, Co 35%"}, {"frequency_cm-1": 222, "symmetry": "Eu", "allowed_in": "infrared", "gruneisen_parameter": 1.46, "slope_cm-1_per_GPa": 3.6, "kinetic_energy_and_motion": "Mg 48%, Co 47%"}, {"frequency_cm-1": 234, "symmetry": "A2u", "allowed_in": "infrared", "gruneisen_parameter": 2.14, "slope_cm-1_per_GPa": 5.6, "kinetic_energy_and_motion": "Mg 58%, Ge 38%"}, {"frequency_cm-1": 267, "symmetry": "A1g", "allowed_in": "Raman", "gruneisen_parameter": null, "slope_cm-1_per_GPa": null, "kinetic_energy_and_motion": "Mg 81%, Ge 19%"}, {"frequency_cm-1": 269, "symmetry": "Eu", "allowed_in": "infrared", "gruneisen_parameter": 1.43, "slope_cm-1_per_GPa": 4.3, "kinetic_energy_and_motion": "Ge 49%, Mg 37%; stretches Co–Ge"}, {"frequency_cm-1": 269, "symmetry": "A2u", "allowed_in": "infrared", "gruneisen_parameter": 1.32, "slope_cm-1_per_GPa": 4.0, "kinetic_energy_and_motion": "Co 58%, Mg 27%, Ge 15%; stretches Co–Ge"}, {"frequency_cm-1": 298, "symmetry": "Eg", "allowed_in": "Raman", "gruneisen_parameter": 1.89, "slope_cm-1_per_GPa": 6.3, "kinetic_energy_and_motion": "Co 55%, Ge 24%, Mg 21%; stretches Co–Ge"}], "bulk_modulus_GPa": 89, "percent_change_of_axes_for_1_percent_of_volume": {"a": 0.34, "c": 0.31}}, "ground_state": {"method": "r²SCAN", "program": "dft", "energy_above_hull_meV_per_atom": 0, "magnetic_order": "antiferromagnetic", "kind_of_order_is_decided_in_this_method": false}, "notes_on_the_results": {"notes": ["The moments nearly vanish within this range of volume, which may be part of what moves the lines.", "The lines at 190 and 267 cm⁻¹ move too unevenly on the two sides to have a single slope. Squeezing and stretching give Grüneisen parameters of 2.47 and 0.95 at 190 cm⁻¹; 3.62 and 1.89 at 267 cm⁻¹. Any other figure for such a line is the mean of the two sides', and counts as no value.", "If it's really a metal, free electrons largely hide the infrared lines.", "A separate calculation of its harmonic spectrum, by frozen waves, found no imaginary mode at its own wavevectors.", "The remaining notes are on the crystal's structure and ground state.", "An estimate puts this formula's other structure higher. It rests on a stored DFT result in the DFT code's r²SCAN+rVV10, shifted by a fit to the scale of the DFT code's r²SCAN. Only the shift depends on a structure that a learned potential relaxed.", "The magnetic order is undecided, since the lowest states are too close to rank with confidence. DFT often gives a metal weak moments that the real one lacks, so this one's may not be real."]}, "run_times": {"this_property": ["r²SCAN relaxation in a fixed cell, 6 runs (6 atoms, 968 k-points, spin-polarised): from 13 s (1 step) to 30 s (4 steps) on 16 vCPUs (AMD EPYC), summing to 2.5 min.", "r²SCAN finite-difference Γ-point phonons with their ground state, 3 runs (6 atoms, 968 k-points): from 71 s to 7.6 min (spin-polarised) on 16 vCPUs (AMD EPYC), summing to 16 min.", "Together these used 5.0 vCPU-hours."]}}